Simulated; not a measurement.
{"film": "amorphous InGaZnO₄ of low density (5.53 g/cm³)", "defect": "an oxygen vacancy", "method": "Plane-wave PAW DFT in VASP 6.6.1, with the potentials In_d, Ga_d_GW, Zn, O and H, at 450 eV, in a periodic amorphous cell of about 72 metal atoms, made self-consistent at the one k-point (¼, ¼, ¼). Each run begins with a rough one in PBEsol, which in a charged cell gives a BRMIX warning, as it starts from neutral atoms. Every run is a single point at a structure that r²SCAN relaxed in our DFT code, in a cell that a learned potential had quenched. A defect's structure is a minimum from a search about one site. It needn't be the lowest there, nor its charge the stable one. The cell has one defect for about 100 O, and a uniform background cancels any charge. Its O are matched to the perfect film's by the least movement, which also names any vacant site, and a distance from the defect is from the nearest of that site and its H. The O K edge is the absorption of X-rays by one O's 1s electron, in the dipole approximation, as the mean of three polarisations. The cell is made self-consistent, without spin, with a whole 1s electron or half of one taken from that O and from the cell, in the meta-GGA r²SCAN or LAK. With that density held, the empty levels are found at four special k-points. A line's energy is its level, plus the cost in total energy of the whole hole in the same functional, plus one constant for each method, which puts crystalline ZnO's highest peak at 537.6 eV, the median of seven published spectra, which span 1.1 eV. Lines are Gaussians, 1 eV wide at half height, and there are no vibrations or excitations of a second electron. Everything is for 528 to 548 eV. The edge is where the cross-section first reaches 0.25 Mb, the mean energy is weighted by it, and a peak is a maximum that stands out by 3% of the highest. An initial-state shift is the depth of r²SCAN's 1s level with no hole, less the mean in the perfect cell. For that, the levels of the half of the atoms that lie furthest from the defect are aligned with the perfect cell's. The O is the hydroxyl's, or at a vacancy the one within 4 Å whose level the vacancy changes most, up or down. It's compared with the O at the same site of the perfect film. A film's spectrum would be the mean over all its O. The initial-state shifts aren't corrected for the charged defect's periodic images or background. In, Ga and Zn count as bonded to O within 2.65, 2.35 and 2.5 Å, and to H within 2.45, 2.2 and 2.25, and H to O within 1.3.", "film's_making": "The film is modelled by 8 cubic, periodic and stoichiometric cells of 168 atoms, with no surface and no hydrogen of their own. A learned potential cooled each from a melt, at 10 K/ps from 1,900 to 700 K, in a swollen box that it then released, which left it less dense, with wider voids. r²SCAN relaxed the cells to zero pressure, though a cube keeps a shear stress of about 1 GPa, and aged them: it put a vacancy (neutral, and +2) or a proton at each O, or a hydride beside each metal atom, relaxed, undid that and relaxed again, and kept any form that was over 0.04 eV lower with no O–O or metal–metal bond. A wider search can still find lower ones. A sputtered or ALD film isn't made so, and its structure may differ.", "known_errors": "At three sites in r²SCAN with a whole hole, a 3×3×3 mesh in place of the four k-points changed the cross-section by 1% on average, and moved the edge and peaks by at most 0.1 eV, though a faint peak can come or go. No larger cell was tried, and no second code has repeated a spectrum.", "lab_check": "Six measured peaks of crystalline β-Ga₂O₃, In₂O₃ and Mg(OH)₂ were compared with our nearest ones. On the scale that we had fixed beforehand, from the highest peaks of ZnO and MgO, r²SCAN's with a whole hole were 1.0 eV off on average, or 30% of the peaks' spacing, which misses our bar of 15%. That matched different peaks of MgO, so after seeing the spectra we set the scale here on ZnO alone. On it the miss is 0.5 eV (15%) with a whole hole in either functional, which is no fresh test. Half a hole does as well on the oxides, but gives no separate first peak in the hydroxide. The heights weren't checked, and we found no measured spectrum of a film like these or of a defect.", "series": "O K edges: oxygen vacancies in amorphous InGaZnO₄ of low density (5.53 g/cm³)", "cell": {"name": "cell 4, site 141", "atoms_with_no_defect": "In24 Ga24 Zn24 O96", "side_Å": 13.16, "film's_density_g/cm³": 5.53}, "charge": "+2", "metals_about_the_vacant_site_in_the_perfect_film": "InGaZn", "atoms_within_4_Å_of_the_defect_or_described_below,_by_their_numbers_in_this_cell,_xyz_in_Å": "the vacant site: 0.00 0.00 0.00; O 118: 0.70 -0.03 -1.49; Ga 26: -0.97 0.70 -1.34; Zn 52: 1.79 0.22 0.02; O 159: -2.12 -0.33 -0.26; In 7: -1.18 -1.36 1.23; O 119: -0.81 2.32 -0.50; O 84: -1.29 0.47 2.32; Zn 49: -0.99 2.23 1.34; O 115: 0.39 -2.67 0.91; O 140: 2.63 -0.86 1.32; O 104: 2.57 1.97 0.09; Zn 55: 1.13 -1.36 -2.78; Zn 48: 0.43 0.68 3.33; O 98: 0.74 2.43 2.36; O 89: -2.10 0.78 -2.78; O 106: 0.35 -3.02 -1.91; O 144: 0.49 -1.21 3.42; Ga 41: 1.19 -3.65 -0.44; In 10: 1.87 -2.45 2.47", "O": "atom 115", "is": "the most changed O within 4 Å", "neighbours_(and_how_many_O_each_metal_has)": "Ga at 1.85 Å (4 O), In at 2.07 Å (4 O), In at 2.16 Å (5 O)", "from_the_defect_Å": 2.84, "in_the_perfect_film": "Ga at 1.83 Å (4 O), In at 2.13 Å (5 O), In at 2.13 Å (5 O)", "moved_from_there_Å": 0.16, "initial-state_shift_in_r²SCAN_eV": 0.04, "of_which_the_change_from_the_perfect_film_eV": 0.42, "absorption_in_the_perfect_film": {"cross-section_in_Mb_at_every_0.5_eV_from_528_eV": {"r²SCAN, whole hole": "0.00 0.00 0.00 0.00 0.00 0.01 0.05 0.16 0.42 0.82 1.08 0.98 0.71 0.51 0.44 0.49 0.58 0.68 0.82 0.91 0.94 0.92 0.75 0.62 0.58 0.50 0.45 0.45 0.43 0.38 0.34 0.34 0.35 0.36 0.38 0.38 0.36 0.35 0.35 0.35 0.35", "r²SCAN, half a hole": "0.00 0.00 0.00 0.00 0.01 0.04 0.09 0.18 0.37 0.67 1.00 1.10 0.85 0.57 0.48 0.50 0.57 0.71 0.87 0.98 1.11 1.15 1.01 0.89 0.74 0.61 0.59 0.59 0.57 0.49 0.45 0.44 0.45 0.46 0.46 0.43 0.42 0.41 0.40 0.40 0.37", "LAK, whole hole": "0.00 0.00 0.00 0.00 0.00 0.02 0.07 0.19 0.47 0.85 1.04 0.93 0.68 0.49 0.44 0.48 0.56 0.69 0.82 0.88 0.89 0.85 0.71 0.60 0.56 0.48 0.43 0.44 0.43 0.37 0.32 0.33 0.35 0.36 0.38 0.37 0.35 0.35 0.34 0.34 0.33"}, "peaks_in_eV_(and_Mb)": {"r²SCAN, whole hole": "533.1 (1.09), 538.2 (0.95), 545.2 (0.38)", "r²SCAN, half a hole": "533.3 (1.11), 538.3 (1.17)", "LAK, whole hole": "533.0 (1.04), 538.0 (0.89), 545.1 (0.38)"}, "edge_eV": {"r²SCAN, whole hole": 531.71, "r²SCAN, half a hole": 531.72, "LAK, whole hole": 531.64}, "mean_energy_eV": {"r²SCAN, whole hole": 538.53, "r²SCAN, half a hole": 538.83, "LAK, whole hole": 538.48}}, "absorption_with_the_defect": {"cross-section_in_Mb_at_every_0.5_eV_from_528_eV": {"r²SCAN, whole hole": "0.00 0.00 0.00 0.00 0.02 0.11 0.21 0.31 0.52 0.79 0.86 0.78 0.66 0.55 0.49 0.51 0.61 0.72 0.79 0.85 0.86 0.75 0.59 0.47 0.48 0.51 0.51 0.51 0.49 0.42 0.35 0.35 0.41 0.44 0.42 0.39 0.38 0.37 0.38 0.40 0.40", "r²SCAN, half a hole": "0.00 0.00 0.00 0.01 0.04 0.12 0.23 0.35 0.52 0.76 0.86 0.83 0.76 0.62 0.54 0.58 0.66 0.74 0.85 0.99 1.06 0.96 0.73 0.63 0.64 0.62 0.61 0.65 0.62 0.50 0.43 0.47 0.51 0.52 0.49 0.45 0.44 0.44 0.44 0.45 0.43", "LAK, whole hole": "0.00 0.00 0.00 0.00 0.04 0.14 0.22 0.33 0.58 0.80 0.80 0.73 0.64 0.54 0.49 0.53 0.61 0.70 0.76 0.81 0.81 0.70 0.55 0.45 0.47 0.50 0.49 0.49 0.47 0.41 0.34 0.35 0.41 0.43 0.42 0.39 0.37 0.37 0.39 0.40 0.39"}, "peaks_in_eV_(and_Mb)": {"r²SCAN, whole hole": "532.9 (0.86), 537.8 (0.87), 540.6 (0.51), 544.5 (0.44)", "r²SCAN, half a hole": "533.0 (0.86), 538.0 (1.06), 541.6 (0.65), 544.4 (0.52)", "LAK, whole hole": "532.7 (0.83), 537.7 (0.83), 540.5 (0.50), 544.5 (0.43)"}, "edge_eV": {"r²SCAN, whole hole": 531.25, "r²SCAN, half a hole": 531.09, "LAK, whole hole": 531.2}, "mean_energy_eV": {"r²SCAN, whole hole": 538.59, "r²SCAN, half a hole": 538.81, "LAK, whole hole": 538.55}}, "change_from_the_perfect_film_eV": {"edge": {"r²SCAN, whole hole": -0.46, "r²SCAN, half a hole": -0.62, "LAK, whole hole": -0.44}, "mean energy": {"r²SCAN, whole hole": 0.06, "r²SCAN, half a hole": -0.02, "LAK, whole hole": 0.07}}, "run_times": ["r²SCAN ground state, with core levels and field gradients, in VASP, 2 runs (167 to 168 atoms): 605 to 1,118 s each on 16 vCPUs (AMD EPYC, Intel Xeon).", "r²SCAN single point with a core hole, and its absorption at that density, in VASP, 2 runs (167 to 168 atoms): 2,206 to 2,387 s each on 16 vCPUs (AMD EPYC, Intel Xeon).", "r²SCAN single point with half a core hole, and its absorption at that density, in VASP, 2 runs (167 to 168 atoms): 2,133 to 2,175 s each on 16 vCPUs (AMD EPYC).", "LAK single point with a core hole, and its absorption at that density, in VASP, 2 runs (167 to 168 atoms): 2,367 to 4,433 s each on 16 vCPUs (AMD EPYC, Intel Xeon).", "LAK ground state, with core levels and field gradients, in VASP, 2 runs (167 to 168 atoms): 904 to 1,018 s each on 16 vCPUs (AMD EPYC)."]}